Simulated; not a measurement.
{"formula": "Ba4AuIn3", "space_group": "P4/mmm", "property": "Mössbauer parameters", "of": {"nucleus": "197Au"}, "method": {"name": "r²SCAN", "program": "dft", "known_error": "Those of linear gold(I) were 11 to 38% too small, and those of square-planar gold(III) up to 1.9 mm/s off, most of all where the measured one is near zero. These runs use the DFT code's usual PAW data, as the ground state did."}, "notes": ["The hyperfine field rests on the calculated magnetic order, leaves out its orbital and dipolar parts, which can be as large, and isn't given as a value. It has hardly been tested at this nucleus, and may be several times off.", "Spin–orbit coupling is left out, which can move the gradients at and beside Au and In. In our tests it moved some heavy elements' by next to nothing, and Bi's in Bi₂Se₃ by over half.", "The gradients are those of the magnetic state, whose order, uneven filling of the orbitals or slight distortion can give a site a gradient or an asymmetry that the structure's symmetry forbids.", "The line was fitted to shifts from −1.47 to +2.45 mm/s, so one outside that range may be further off."], "caution": "The crystal's structure or ground state is in some doubt; see the notes after the results.", "structure": {"cell": {"a": 4.166, "c": 17.037}, "sites": [["Ba", "2g", 0, 0, 0.1145], ["Ba", "2g", 0, 0, 0.3722], ["Au", "1c", 0.5, 0.5, 0], ["In", "1d", 0.5, 0.5, 0.5], ["In", "2h", 0.5, 0.5, 0.2454]], "relaxed_in": "r²SCAN", "starting_structure": "a calculated one from the Alexandria database"}, "values": {"sites": {"Au": {"isomer_shift_mm_per_s": null, "quadrupole_splitting_mm_per_s": -0.89, "Vzz_1e21_V_per_m2": -8.35, "asymmetry": 0, "Vzz_axis": "along c", "contact_hyperfine_field_T": null}}}, "ground_state": {"method": "r²SCAN", "program": "dft", "energy_above_hull_meV_per_atom": 62, "magnetic_order": "antiferromagnetic", "kind_of_order_is_decided_in_this_method": false}, "notes_on_the_results": {"notes": ["The parameters are for atoms at rest. Velocities are for the γ ray of 77.3 keV. The splitting has the sign of eQVzz, for the ground level's tabulated quadrupole moment Q of +547 mb (Stone, IAEA, INDC(NDS)-0833, 2021).", "At Au the isomer shift comes out as +7.01 mm/s.", "At Au, a coarser mesh of k-points changes the quadrupole splitting by 0.05 mm/s.", "At Au the calculation gives a contact hyperfine field of size 20.2 T.", "The isomer shift is against a source in Pt, from the density at the nucleus by a straight line that is fitted to the measured shifts of 12 sites. It misses those by nearly a fifth of their range, so the shift isn't given as a value.", "The remaining notes are on the crystal's structure and ground state.", "The magnetic order is undecided, since the lowest states are too close to rank with confidence. Only some starts reach its moments, and DFT often gives such a metal moments that the real one lacks, so this one's may not be real."]}, "run_times": {"this_property": ["r²SCAN single point with electric field gradients (16 atoms, 324 k-points, spin-polarised): 46 s on 16 vCPUs (Intel Xeon).", "r²SCAN single point with electric field gradients on a coarser k-mesh as a check (16 atoms, 144 k-points, spin-polarised): 5.3 min on 4 vCPUs (Intel Xeon).", "Together these used 33 vCPU-minutes."]}}